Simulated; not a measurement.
{"material": "amorphous Al₃₈La₃₂Hf₃₀ oxide", "nominal_atomic_percent": {"Al": 14.34, "Hf": 11.32, "La": 12.08, "O": 62.26}, "how_its_cells_were_made": "The learned potential PET-MAD-S 1.6 cooled 6 melts of about 98 atoms (starting temperature 4200 to 4500 K) at 92 to 99 K/ps, with its pressure corrected to DFT's, to 45% of their starting temperature, and then to 300 K in a few ps. VASP, in r²SCAN+rVV10 without spin, then relaxed each glass's atoms and volume at 0 K. Springs kept the hot anions from pairing. So fast a quench leaves more disorder than a real glass has, and the composition may really crystallise or unmix.", "cell": "Number 1 of 6. One cell's values scatter about the glass's.", "atoms_in_the_cell": {"Al": 14, "Hf": 11, "La": 12, "O": 61}, "structure": {"method": "A learned potential's quench, last relaxed in r²SCAN+rVV10 by our DFT code.", "cubic_cell_side_angstrom": 10.872, "positions_angstrom": {"Al": [[4.56, 4.55, 1.77], [9.37, 6.02, 10.74], [6.99, 1.9, 0.96], [4.95, 0.58, 6.53], [9.66, 3.32, 5.22], [7.68, 4.47, 2.01], [8.66, 5.89, 5.0], [8.89, 1.74, 3.19], [7.75, 2.39, 8.83], [7.89, 1.74, 6.06], [8.91, 8.0, 8.38], [2.58, 0.62, 8.39], [6.89, 0.0, 4.05], [0.89, 3.38, 2.86]], "Hf": [[9.4, 9.41, 4.83], [5.49, 10.05, 1.0], [3.9, 7.35, 1.92], [3.55, 9.66, 3.99], [3.22, 5.54, 8.08], [9.43, 10.01, 0.75], [1.74, 4.72, 0.53], [6.96, 10.01, 8.67], [5.88, 4.42, 6.47], [9.92, 2.27, 0.23], [2.92, 4.99, 4.89]], "La": [[0.09, 4.42, 8.09], [1.44, 1.34, 5.32], [1.28, 8.07, 6.3], [6.08, 6.41, 9.9], [10.33, 0.27, 8.11], [0.38, 7.37, 2.56], [4.34, 2.59, 9.98], [5.6, 7.93, 6.01], [4.56, 1.98, 3.4], [1.69, 0.28, 1.15], [2.27, 8.41, 9.89], [7.56, 7.73, 2.52]], "O": [[2.58, 0.5, 3.21], [1.35, 1.63, 7.66], [8.89, 9.42, 9.51], [4.74, 3.58, 5.15], [6.07, 3.72, 2.04], [2.1, 4.43, 6.71], [3.61, 9.28, 0.94], [7.12, 8.01, 8.21], [0.51, 9.23, 0.63], [9.45, 7.42, 0.91], [10.51, 2.62, 3.83], [5.56, 10.18, 9.92], [1.78, 9.91, 8.13], [9.63, 8.85, 7.0], [7.85, 0.81, 7.85], [4.1, 7.19, 8.87], [2.37, 8.44, 2.98], [9.84, 4.9, 5.87], [2.23, 3.24, 3.99], [8.64, 0.48, 4.69], [6.27, 1.09, 5.43], [2.1, 6.7, 0.78], [3.41, 8.76, 5.75], [4.91, 8.03, 3.56], [5.08, 4.58, 8.36], [7.46, 9.65, 1.25], [5.73, 9.99, 7.1], [4.18, 1.31, 7.9], [5.3, 1.24, 0.98], [7.23, 1.19, 2.71], [10.67, 4.77, 10.63], [9.79, 2.12, 6.47], [1.47, 6.67, 8.27], [2.39, 4.28, 9.51], [7.1, 5.9, 5.86], [8.09, 2.93, 4.61], [3.31, 3.42, 1.3], [8.2, 5.48, 3.32], [8.22, 0.97, 10.84], [7.21, 3.09, 7.24], [9.51, 7.38, 4.66], [2.82, 0.81, 10.1], [0.41, 10.08, 5.23], [7.81, 5.43, 0.53], [5.7, 7.83, 0.99], [3.92, 5.54, 3.07], [4.47, 5.66, 0.48], [4.26, 5.91, 6.26], [5.28, 10.53, 3.22], [7.29, 9.19, 4.57], [6.68, 2.82, 10.17], [9.57, 9.24, 2.84], [0.83, 2.71, 1.2], [1.62, 6.42, 4.74], [9.43, 2.82, 9.18], [8.58, 3.0, 1.69], [9.93, 0.81, 1.93], [3.67, 0.51, 5.37], [9.26, 6.41, 9.01], [10.72, 0.61, 10.35], [0.78, 5.02, 2.36]]}}, "density": {"method": "The volume that VASP's r²SCAN+rVV10 gave after the learned potential's quench.", "known_error": "It was 4% from the measured density (root mean square) in 45 oxide glasses and dense films.", "g_per_cm3": 6.44}, "thermal_conductivity": {"method": "Calculated by the harmonic theory of Allen and Feldman, in r²SCAN+rVV10 without spin, by our plane-wave PAW DFT code. That relaxed the cell's atoms again at its volume, to 0.003 eV/Å, and found its force constants by perturbation theory, at 500 eV and Γ. They were interpolated to 4×4×4 wavevectors, with the long-ranged forces of the Born charges. A mode's diffusivity sums its couplings to the others by the heat flux, and we gave that sum's delta function a Gaussian's standard deviation of 1.2 meV, which is four spacings of the lower half of the modes. The modes have Bose–Einstein statistics, and the structure is frozen at every temperature. Anharmonicity, the long free paths of sound waves, any electrons' heat and a film's interfaces are left out.", "known_error": "It usually reads low, and it failed its check on films. For about 55 bulk oxide glasses at room temperature, it gave a median 0.8 of the measured value, and 0.65 to 1.1 for eight in ten. About a quarter of those were measured as diffusivities, which we multiplied by our own heat capacities. For 19 oxide and nitride films the median was 0.8 too, but that range was 0.5 to 1.6, and it predicted the changes between one laboratory's films no better than assuming none. In–Zn and In–Ga–Zn oxides read 0.45 to 0.75, and no oxide of Hf or Zr could be checked. Other temperatures are nearly unchecked, and the cold values can be much lower still, as Si₃N₄'s was at 100 K.", "at_300_k_w_per_m_k": 0.802, "along_x_y_and_z_at_300_k_w_per_m_k": [0.767, 0.792, 0.847], "by_temperature_w_per_m_k": {"100 K": 0.39, "150 K": 0.544, "200 K": 0.659, "250 K": 0.743, "300 K": 0.802, "400 K": 0.877, "500 K": 0.919, "600 K": 0.944}}, "dielectric_response": {"method": "Perturbation theory in r²SCAN+rVV10 by our DFT code, on a shifted 2×2×2 mesh, with the ions' part from the harmonic modes at Γ. One soft mode can dominate that part in a cell.", "known_error": "These weren't themselves checked against measurements. In 356 oxide cells both constants were a median 2% above those of a method in VASP, whose static constant erred by about 25% against measured oxides. That one was 1.6 to 1.8 times too high for five of nine films with much La or Zr, and only 0.4 to 0.6 of the four highest measured constants, those of Nb₂O₅, SrTa₂O₆, LaLuO₃ and a bismuth borate.", "electronic_dielectric_constant": 3.82, "static_dielectric_constant": 19.6, "mean_born_charges_e": {"Al": 2.82, "Hf": 4.63, "La": 4.13, "O": -2.29}}, "run_times": ["r²SCAN+rVV10 relaxation, perturbation theory with a field and Allen–Feldman sums in our DFT code (98 atoms): 636 s on 16 vCPUs (AMD EPYC)."]}